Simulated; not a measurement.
{"formula": "ScZr2Al6", "space_group": "P6/mmm", "property": "orbital make-up of the electronic states", "method": {"name": "r²SCAN, with Löwdin's projections of the states", "program": "our DFT code", "known_error": "In our tests on 61 crystals, our DFT code and VASP agreed within 0.05 eV on a centre and 1 point on a share nine times in ten, but another choice of orbitals often changes a share by 10 to 60% of itself, and typically moves a centre by 0.1 eV, or by 0.3 for an early metal's d and 0.7 for a metal's p."}, "notes": ["Our DFT code projects the states on free atoms' orbitals, made orthogonal by Löwdin's method, and our own script averages over energy, so counts and shares are approximate.", "A shell's centre is the mean energy of the middle 80% of its filled states, over all its element's atoms, and its marks are the means around their 10% and 90% points. Its count includes its share of the bonds, so a formally empty shell has one too.", "Energies are from the Fermi level, and states are counted down to −17 eV. A shell may have gaps between its marks, so its centre is a mean and needn't be a level. Weight in a distant band can pull a mark far out, and the centre too.", "Densities of states are of both spins, and are converged to about 5%, except beside narrow peaks and in dips. Those at the Fermi level are averaged over about 0.1 eV, so beside a steep edge they take in its tail.", "The rest of the states lies in shells that aren't named, such as most elements' outer s, or in no orbital, as between the atoms. Most metals' empty p shells aren't projected on, so their neighbours' counts and shares take in part of that weight.", "The d shell of Sc is wide enough to take in part of the neighbours' states, so its weight in the filled states and at the Fermi level can be too high."], "values": {"filled_shells": {"Sc 3d": {"electrons_per_atom": 2.0, "centre_eV": -1.98, "lower_mark_eV": -5.4, "upper_mark_eV": -0.4}, "Zr 4d": {"electrons_per_atom": 3.3, "centre_eV": -2.34, "lower_mark_eV": -5.8, "upper_mark_eV": -0.5}, "Al 3p": {"electrons_per_atom": 2.3, "centre_eV": -3.58, "lower_mark_eV": -7.2, "upper_mark_eV": -1.3}}, "states_at_the_fermi_level_per_eV_per_atom": 0.34, "mean_states_per_eV_per_atom_in_ranges_from_the_fermi_level": {"−1.5 to 0 eV": 0.37, "−0.3 to 0 eV": 0.31, "0 to 0.3 eV": 0.36, "0 to 1.5 eV": 0.64}, "shares_at_the_fermi_level_percent": {"Zr 4d": 50, "Al 3p": 25, "Sc 3d": 17, "the rest": 9}, "states_at_the_fermi_level_per_eV_per_atom_of_its_element": {"Sc 3d": 0.5, "Zr 4d": 0.75, "Al 3p": 0.13}}, "structure": {"cell": {"a": 7.666, "c": 3.186}, "sites": [["Sc", "1a", 0, 0, 0], ["Zr", "2c", "1/3", "2/3", 0], ["Al", "6k", 0.3328, 0, 0.5]], "relaxed_in": "r²SCAN", "starting_structure": "a calculated one from the Alexandria database"}, "ground_state": {"method": "r²SCAN", "program": "our DFT code", "energy_above_hull_meV_per_atom": 80, "magnetic_order": "none"}, "notes_on_the_results": {"notes": ["Within 1.5 eV of the Fermi level the density of states, per eV and atom and averaged over about 0.1 eV, is highest (0.95) at +1.10 eV. Within 1.5 eV of the Fermi level it is lowest (0.29) at −0.40 eV."]}, "run_times": {"this_property": ["Our DFT code, r²SCAN single point with density of states (9 atoms, 396 k-points, 2,100-point k-mesh for the density of states): 7 s on 16 vCPUs (AMD EPYC)."]}}